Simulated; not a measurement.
{"material": "W(110) on Al₂O₃(11−20) (corundum structure)", "family": "metal films on oxides and halides", "design": {"metal": "W(110)", "substrate": "Al2O3(11-20)"}, "interface": "W(110) on Al₂O₃(11−20) (corundum structure)", "metal_structure": "bcc", "model": "A clean film on a clean face, at 0 K. It is strained to a common cell with at least six of its atoms to a layer, and never to a smaller one or a multiple of that, even where the two lattices match, so it usually meets the face at many different sites. The work of adhesion is the work to part them, or twice the metal's surface energy if that is less. The contact angle follows from it by the Young–Dupré equation.", "method": "r²SCAN+rVV10 with PAW at 450 eV, in the DFT code. The learned potential PET-MAD searched for the face's reconstruction and the film's placing, and DFT relaxed the lowest that it found, with the ceramic's lower half held and the film's outer layers rigid. There is no dipole correction. Each material's crystal and surface energy, and an insulator's band edges, were calculated once beforehand, and aren't among this design's timed runs.", "check_against_measurements": {"summary": "The work of adhesion was compared with published wetting, mostly read at second hand (Harding 1970, Ogino 1973, Li 1992, Gladkikh 2015, and others). Nearly all is of liquid drops, whose works were divided by 0.78, the median ratio of the liquids' measured tensions to the calculated surface energies. On 46 pairs, changes were 0.73 J/m² off, against 0.84 for predicting none, but changes of substrate alone were no better than predicting none, and Fe, Co and Ni on silica came out about 1 J/m² too low. So the least change is supported only for a change of metal. A single contact angle, fitted to all pairs, does better, at 0.60. Pairs that reacted in the laboratory were left out, though some are allowed here, such as Ti on MgO. The angle was not scored, and the height and the barrier are unchecked. Three pairs that were found later, on Y₂O₃ and BaTiO₃, were missed by 0.4 to 0.6 J/m², and leave those figures nearly as they are. Only 16 of the listed crystals were compared, so the rest are unchecked, as are films of Sb, Bi and compounds.", "properties": {"work of adhesion": {"bar": "missed, with an error in a change of 0.73 J/m² where at most 0.45 was allowed, and 73% of signs right where 80% were needed", "least_change_taken_as_resolved": "0.8 J/m²"}}, "failed": {"a work of adhesion's change between two substrates": "an error in a change of 0.68 J/m², against a bar of 0.45 and 0.60 for predicting no change"}}, "work_of_adhesion_J_per_m2": 2.09, "work_to_part_J_per_m2": 2.09, "work_to_part_before_sides_relax_J_per_m2": 3.57, "work_to_part_by_PET_MAD_J_per_m2": 1.4, "given_back_as_sides_relax_J_per_m2": {"film": 0.16, "ceramic": 1.31}, "contact_angle_degrees": 118, "metal_surface_energy_J_per_m2": 3.91, "ceramic_surface_energy_mean_of_both_faces_J_per_m2": 2.51, "first_layer_above_highest_ceramic_atom_angstrom": 1.63, "first_layer_to_nearest_ceramic_atom": {"W–O": {"least_angstrom": 2.02, "mean_angstrom": 2.27, "film_atoms": 10, "film_atoms_near_the_least": 8, "near_means_within_angstrom": 0.35}, "W–Al": {"least_angstrom": 2.84, "mean_angstrom": 2.99, "film_atoms": 10, "film_atoms_near_the_least": 10, "near_means_within_angstrom": 0.35}}, "in_the_top_angstrom_of_a_cell_of_the_bare_face": "3 O and 4 Al", "area_angstrom2": 71.2, "film_principal_strains": [0.0215, -0.014], "angle_as_laid_between_film_shortest_in_plane_bond_and_face_shortest_repeat_degrees": 14.8, "k_mesh": [3, 3, 1], "electron_barrier_with_HSE06_edges_eV": 2.99, "ceramic_HSE06_gap_on_its_mesh_eV": 8.16, "barrier_range_over_the_middle_atoms_eV": 0.37, "barrier_definition": "The bulk's HSE06 conduction edge, lined up on the electrostatic potential at the slab's middle atoms, less the slab's r²SCAN+rVV10 Fermi level. The range is the span of those atoms' line-ups. That span is between single sites of a thin, relaxed slab, and isn't the mean's error. In 173 test designs the innermost atoms alone moved the mean by at most about 0.25 eV.", "bulk_HSE06_and_r2SCAN_edges_seconds_on_16_CPUs": 27, "structure_relaxed_by_PET_MAD": {"cell_angstrom": [[-6.465, 5.094, 0.0], [-7.506, -5.094, 0.0], [0.0, 0.0, 28.394]], "elements": ["O", "O", "O", "O", "O", "O", "Al", "Al", "Al", "Al", "Al", "Al", "Al", "Al", "O", "O", "O", "O", "O", "O", "O", "O", "O", "O", "O", "O", "Al", "Al", "Al", "Al", "Al", "Al", "Al", "Al", "O", "O", "O", "O", "O", "O", "O", "O", "O", "O", "O", "O", "Al", "Al", "Al", "Al", "Al", "Al", "Al", "Al", "O", "O", "O", "O", "O", "O", "O", "O", "O", "O", "O", "O", "Al", "Al", "Al", "Al", "Al", "Al", "Al", "Al", "O", "O", "O", "O", "O", "O", "W", "W", "W", "W", "W", "W", "W", "W", "W", "W", "W", "W", "W", "W", "W", "W", "W", "W", "W", "W", "W", "W", "W", "W", "W", "W", "W", "W", "W", "W", "W", "W", "W", "W", "W", "W", "W", "W", "W", "W"], "positions_angstrom": [[-1.748, -0.003, 5.5], [-8.734, -0.003, 5.5], [-4.003, 1.808, 5.752], [-10.989, 1.808, 5.752], [-5.955, 3.285, 5.753], [-6.476, -1.809, 5.753], [-2.392, 1.327, 6.387], [-9.378, 1.327, 6.387], [-8.089, -1.332, 6.388], [-7.568, 3.762, 6.388], [-11.724, -1.608, 6.476], [-4.738, -1.608, 6.476], [-5.741, 1.606, 6.475], [-6.262, -3.488, 6.475], [-8.024, -3.317, 7.044], [-7.503, 1.777, 7.044], [-9.964, -1.778, 7.046], [-2.978, -1.778, 7.046], [-5.24, -0.0, 7.277], [-12.226, -0.0, 7.277], [-4.98, 2.546, 7.971], [-5.5, -2.548, 7.971], [-7.736, -0.761, 8.097], [-7.215, 4.333, 8.097], [-2.744, 0.761, 8.097], [-9.729, 0.761, 8.097], [-5.553, 4.073, 8.82], [-6.073, -1.021, 8.82], [-4.406, 1.021, 8.821], [-11.392, 1.021, 8.821], [-8.446, -4.03, 8.76], [-7.925, 1.064, 8.76], [-9.541, -1.064, 8.76], [-2.555, -1.064, 8.76], [-6.23, 0.78, 9.521], [-6.75, -4.314, 9.521], [-11.235, -0.78, 9.521], [-4.249, -0.78, 9.521], [-8.993, -2.547, 9.713], [-8.472, 2.547, 9.713], [-1.741, -0.004, 10.264], [-8.74, 0.003, 10.264], [-4.004, 1.73, 10.494], [-10.987, 1.765, 10.484], [-5.957, 3.33, 10.483], [-6.474, -1.729, 10.496], [-2.293, 1.509, 11.151], [-9.308, 1.501, 11.147], [-8.188, -1.509, 11.151], [-7.638, 3.593, 11.147], [-11.684, -1.485, 11.187], [-4.698, -1.48, 11.222], [-5.78, 1.481, 11.221], [-6.302, -3.607, 11.185], [-7.977, -3.328, 11.867], [-7.485, 1.769, 11.904], [-10.007, -1.768, 11.871], [-2.993, -1.77, 11.907], [-5.239, 0.001, 12.302], [-12.227, 0.002, 12.146], [-4.989, 2.518, 12.681], [-5.492, -2.518, 12.689], [-7.813, -0.77, 12.81], [-7.192, 4.312, 12.87], [-2.664, 0.767, 12.807], [-9.75, 0.779, 12.864], [-5.518, 3.97, 13.694], [-6.209, -1.116, 13.645], [-4.263, 1.127, 13.651], [-11.423, 1.11, 13.688], [-8.403, -4.035, 13.521], [-8.022, 1.064, 13.496], [-9.576, -1.066, 13.531], [-2.46, -1.067, 13.501], [-6.645, 0.516, 14.511], [-6.748, -4.26, 14.295], [-11.238, -0.824, 14.277], [-3.842, -0.496, 14.501], [-8.989, -2.554, 14.234], [-8.476, 2.542, 14.439], [-12.591, 2.449, 16.167], [-9.893, 2.392, 16.16], [-16.459, 0.032, 16.289], [-13.749, -0.006, 16.247], [-10.704, -0.047, 16.244], [-7.99, -0.086, 16.287], [-11.702, 5.039, 16.189], [-14.542, -2.448, 16.139], [-11.852, -2.506, 16.184], [-15.466, 2.521, 16.24], [-13.572, 3.781, 18.421], [-10.793, 3.771, 18.412], [-17.348, 1.256, 18.421], [-14.535, 1.25, 18.457], [-11.751, 1.234, 18.428], [-8.932, 1.254, 18.394], [-6.15, 1.265, 18.411], [-15.516, -1.309, 18.396], [-12.703, -1.289, 18.429], [-9.916, -1.304, 18.458], [-12.666, 2.517, 20.659], [-9.871, 2.517, 20.659], [-16.419, -0.03, 20.659], [-13.624, -0.03, 20.659], [-10.83, -0.03, 20.659], [-8.036, -0.03, 20.659], [-11.707, 5.064, 20.659], [-14.583, -2.577, 20.659], [-11.789, -2.577, 20.659], [-15.46, 2.517, 20.659], [-13.583, 3.79, 22.894], [-10.789, 3.79, 22.894], [-17.336, 1.243, 22.894], [-14.542, 1.243, 22.894], [-11.748, 1.243, 22.894], [-8.953, 1.243, 22.894], [-6.159, 1.243, 22.894], [-15.501, -1.304, 22.894], [-12.707, -1.304, 22.894], [-9.912, -1.304, 22.894]]}, "structure_relaxed_by_DFT": {"cell_angstrom": [[-6.465, 5.094, 0.0], [-7.506, -5.094, 0.0], [0.0, 0.0, 28.394]], "elements": ["O", "O", "O", "O", "O", "O", "Al", "Al", "Al", "Al", "Al", "Al", "Al", "Al", "O", "O", "O", "O", "O", "O", "O", "O", "O", "O", "O", "O", "Al", "Al", "Al", "Al", "Al", "Al", "Al", "Al", "O", "O", "O", "O", "O", "O", "O", "O", "O", "O", "O", "O", "Al", "Al", "Al", "Al", "Al", "Al", "Al", "Al", "O", "O", "O", "O", "O", "O", "O", "O", "O", "O", "O", "O", "Al", "Al", "Al", "Al", "Al", "Al", "Al", "Al", "O", "O", "O", "O", "O", "O", "W", "W", "W", "W", "W", "W", "W", "W", "W", "W", "W", "W", "W", "W", "W", "W", "W", "W", "W", "W", "W", "W", "W", "W", "W", "W", "W", "W", "W", "W", "W", "W", "W", "W", "W", "W", "W", "W", "W", "W"], "positions_angstrom": [[-1.748, -0.003, 5.5], [-8.734, -0.003, 5.5], [-4.003, 1.808, 5.752], [-10.989, 1.808, 5.752], [-5.955, 3.285, 5.753], [-6.476, -1.809, 5.753], [-2.392, 1.327, 6.387], [-9.378, 1.327, 6.387], [-8.089, -1.332, 6.388], [-7.568, 3.762, 6.388], [-11.724, -1.608, 6.476], [-4.738, -1.608, 6.476], [-5.741, 1.606, 6.475], [-6.262, -3.488, 6.475], [-8.024, -3.317, 7.044], [-7.503, 1.777, 7.044], [-9.964, -1.778, 7.046], [-2.978, -1.778, 7.046], [-5.24, -0.0, 7.277], [-12.226, -0.0, 7.277], [-4.98, 2.546, 7.971], [-5.5, -2.548, 7.971], [-7.736, -0.761, 8.097], [-7.215, 4.333, 8.097], [-2.744, 0.761, 8.097], [-9.729, 0.761, 8.097], [-5.553, 4.073, 8.82], [-6.073, -1.021, 8.82], [-4.406, 1.021, 8.821], [-11.392, 1.021, 8.821], [-8.446, -4.03, 8.76], [-7.925, 1.064, 8.76], [-9.541, -1.064, 8.76], [-2.555, -1.064, 8.76], [-6.23, 0.78, 9.521], [-6.75, -4.314, 9.521], [-11.235, -0.78, 9.521], [-4.249, -0.78, 9.521], [-8.993, -2.547, 9.713], [-8.472, 2.547, 9.713], [-1.739, -0.006, 10.252], [-8.739, 0.005, 10.252], [-3.998, 1.724, 10.479], [-10.984, 1.772, 10.46], [-5.96, 3.321, 10.461], [-6.481, -1.726, 10.479], [-2.293, 1.504, 11.155], [-9.314, 1.505, 11.145], [-8.186, -1.506, 11.156], [-7.63, 3.588, 11.145], [-11.69, -1.491, 11.185], [-4.711, -1.473, 11.241], [-5.768, 1.471, 11.243], [-6.295, -3.603, 11.184], [-7.979, -3.322, 11.85], [-7.48, 1.77, 11.897], [-10.005, -1.774, 11.851], [-3.0, -1.772, 11.894], [-5.242, -0.003, 12.321], [-12.227, -0.0, 12.104], [-4.968, 2.524, 12.648], [-5.51, -2.53, 12.648], [-7.818, -0.762, 12.805], [-7.19, 4.307, 12.836], [-2.659, 0.759, 12.801], [-9.755, 0.781, 12.831], [-5.514, 3.968, 13.672], [-6.243, -1.15, 13.696], [-4.226, 1.152, 13.704], [-11.432, 1.108, 13.663], [-8.388, -4.027, 13.496], [-8.034, 1.057, 13.475], [-9.595, -1.077, 13.502], [-2.453, -1.062, 13.474], [-6.711, 0.535, 14.567], [-6.752, -4.296, 14.263], [-11.234, -0.799, 14.251], [-3.78, -0.527, 14.552], [-8.989, -2.553, 14.213], [-8.482, 2.543, 14.404], [-12.612, 2.477, 16.144], [-9.894, 2.392, 16.093], [-16.452, 0.04, 16.28], [-13.73, -0.008, 16.223], [-10.726, -0.033, 16.224], [-8.004, -0.078, 16.28], [-11.706, 5.064, 16.206], [-14.56, -2.436, 16.083], [-11.838, -2.515, 16.157], [-15.464, 2.527, 16.23], [-13.569, 3.791, 18.387], [-10.799, 3.773, 18.363], [-17.35, 1.258, 18.388], [-14.536, 1.252, 18.418], [-11.747, 1.243, 18.392], [-8.941, 1.26, 18.36], [-6.149, 1.276, 18.362], [-15.511, -1.304, 18.361], [-12.711, -1.288, 18.393], [-9.918, -1.296, 18.42], [-12.666, 2.524, 20.618], [-9.871, 2.524, 20.618], [-16.419, -0.023, 20.618], [-13.624, -0.023, 20.618], [-10.83, -0.023, 20.618], [-8.036, -0.023, 20.618], [-11.707, 5.071, 20.618], [-14.583, -2.57, 20.618], [-11.789, -2.57, 20.618], [-15.46, 2.524, 20.618], [-13.583, 3.797, 22.853], [-10.789, 3.797, 22.853], [-17.336, 1.25, 22.853], [-14.542, 1.25, 22.853], [-11.748, 1.25, 22.853], [-8.954, 1.25, 22.853], [-6.159, 1.25, 22.853], [-15.501, -1.296, 22.853], [-12.707, -1.296, 22.853], [-9.912, -1.296, 22.853]]}, "run_times": ["search of a film's placings with PET-MAD (120 atoms): 99 s on 16 vCPUs (AMD EPYC).", "r²SCAN+rVV10 relaxation of a slab, 5 runs (40 to 120 atoms): 49 to 526 s each on 16 vCPUs (AMD EPYC, Intel Xeon).", "r²SCAN+rVV10 levels of a slab (120 atoms): 59 s on 16 vCPUs (AMD EPYC)."]}